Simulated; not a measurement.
{"formula": "La6In5Bi", "space_group": "Immm", "property": "relaxed structure and formation energy", "method": {"name": "r²SCAN", "program": "dft", "known_error": "On alloys and other crystals with few anions or none in our tests, it missed measured formation enthalpies by 0.05 eV per atom and volumes by 1.5% on average. Its competing phases and elements may have used any of our builds. Put on one zero, their energies agreed within 0.13 meV per atom in nine of ten, but about one magnetic run in fifty ended in another state."}, "notes": ["A learned potential took the relaxation's first steps, and DFT finished it. No distortion of lower symmetry was looked for, except any that an order of spins or orbitals brings, so the crystal may be unstable against one.", "The values with spin–orbit coupling rest on a further run, with no atom moved. All the others leave it out.", "The hull is built from a list of measured and predicted phases of these elements, in the same method. Most of those were relaxed by a learned potential and then loosely by DFT, which in a few left the potential's cell as it was.", "Without spin–orbit coupling, which lowers free atoms of Tl, Pb, Bi and Po, the cohesive energy is too high.", "The states at the Fermi level are averaged over about 0.1 eV.", "A label such as La1 counts that element's sites, in the structure's order.", "Our list of phases has no other structure of this formula, so none was compared."], "structure": {"cell": {"a": 5.24, "b": 8.993, "c": 15.772}, "sites": [["La", "4g", 0, 0.2498, 0], ["La", "8l", 0, 0.2488, 0.3348], ["In", "2b", 0, 0.5, 0.5], ["In", "4i", 0, 0, 0.167], ["In", "4j", 0.5, 0, 0.3225], ["Bi", "2c", 0.5, 0.5, 0]], "relaxed_in": "r²SCAN", "before_relaxation": {"source": "a calculated one from the Alexandria database", "space_group": "Immm", "cell": {"a": 5.241, "b": 9.005, "c": 15.717}, "sites": [["La", "4g", 0, 0.2493, 0], ["La", "8l", 0, 0.2492, 0.3344], ["In", "2b", 0, 0.5, 0.5], ["In", "4i", 0, 0, 0.167], ["In", "4j", 0.5, 0, 0.3245], ["Bi", "2c", 0.5, 0.5, 0]]}}, "values": {"formation_energy_eV_per_atom": -0.688, "energy_above_hull_meV_per_atom": 81, "cohesive_energy_eV_per_atom": 3.84, "band_gap_eV": 0.0, "states_at_fermi_level_per_eV_per_atom": 0.71, "unenhanced_sommerfeld_coefficient_mJ_per_K2_per_mol_of_atoms": 1.68, "density_g_per_cm3": 7.22, "volume_Å3_per_atom": 30.97, "magnetic_order": "none", "formation_energy_with_spin_orbit_eV_per_atom": -0.688, "band_gap_with_spin_orbit_eV": 0.0, "states_at_fermi_level_with_spin_orbit_per_eV_per_atom": 0.73, "dimensions_of_bonding": 3, "is_polar": false, "nearest_neighbours_Å": {"La–In": 3.36, "La–Bi": 3.43}, "neighbours": {"La1": "6 In (2 at 3.45, 2 at 3.46 and 2 at 3.59 Å), 2 Bi at 3.45 Å and 4 La at 3.70 Å [cuboctahedron]", "La2": "7 In at 3.36 to 3.47 Å, 1 Bi at 3.43 Å and 4 La (2 at 3.70 and 2 at 3.74 Å) [cuboctahedron]", "In1": "8 La at 3.45 Å and 4 In at 3.71 Å [cuboctahedron]", "In2": "8 La (6 at 3.46 and 2 at 3.47 Å) and 4 In (2 at 3.59 and 2 at 3.71 Å) [cuboctahedron]", "In3": "8 La (2 at 3.36, 4 at 3.45 and 2 at 3.59 Å) and 2 In at 3.59 Å", "Bi": "8 La (4 at 3.43 and 4 at 3.45 Å)"}, "shortest_distances_of_other_pairs_Å": {"In–Bi": 3.83}, "lowest_mixture_of_other_formulas": [{"formula": "LaIn", "space_group": "I4/mmm", "share_of_atoms": 0.833, "formation_energy_eV_per_atom": -0.66, "structure_is_from": "our own calculations"}, {"formula": "LaBi", "space_group": "Fm-3m", "share_of_atoms": 0.167, "formation_energy_eV_per_atom": -1.312, "structure_is_from": "the Materials Project"}], "energy_above_that_mixture_meV_per_atom": 81}, "notes_on_the_results": {"notes": ["The formation energy is relative to double hcp La, tetragonal In and rhombohedral Bi.", "No lower state came from starting with parallel or opposed spins."]}, "run_times": {"relaxation_and_ground_state": ["The learned potential PET-MAD, first guess at the structure, which DFT may not use (12 atoms): 12 s on 4 vCPUs (AMD EPYC).", "r²SCAN single point, 8 runs (12 atoms): from 15 s (96 k-points, light settings) to 67 s (96 k-points, spin-polarised, light settings) on 4 vCPUs (AMD EPYC), summing to 5.3 min.", "r²SCAN single point, 3 runs: from 12 s (12 atoms, 240 k-points) to 23 s (24 atoms, 48 k-points, spin-polarised, light settings) on 16 vCPUs (AMD EPYC), summing to 52 s.", "r²SCAN relaxation (12 atoms, 120 k-points, 5 steps): 13 s on 16 vCPUs (AMD EPYC).", "r²SCAN single point with band energies (12 atoms, 135 k-points, bands at 116 k-points): 21 s on 16 vCPUs (AMD EPYC).", "r²SCAN single point with density of states (12 atoms, 48 k-points, 384-point k-mesh for the density of states): 11 s on 16 vCPUs (AMD EPYC).", "r²SCAN+SOC single point with density of states (12 atoms, 48 k-points, 384-point k-mesh for the density of states): 46 s on 16 vCPUs (AMD EPYC).", "Together these used 60 vCPU-minutes."]}}